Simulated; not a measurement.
{"formula": "RbKRe2O8", "space_group": "C2/m", "property": "Bader charges", "method": {"name": "r²SCAN, with Bader's analysis of the density", "program": "our DFT code", "known_error": "In our tests on over 100 crystals, our DFT code's and VASP's mean charges of an element differed by 0.01 e in the median, and by about 0.3 e at most, in perchlorates, where our DFT code's match a calculation with all the electrons."}, "notes": ["A Bader charge is not an oxidation state: in a salt it's usually smaller, and in an alloy it also counts how the atoms share the space.", "Our own script averages the atoms' charges, and gives any maximum of the density on a bond between two like atoms of a non-metal or metalloid to those atoms.", "The values leave out spin–orbit coupling.", "The remaining notes are on the crystal's structure and ground state.", "The gap in r²SCAN is typically 20 to 30% too narrow, by our tests."], "structure": {"cell": {"a": 10.998, "b": 6.044, "c": 7.246, "beta": 112.05}, "sites": [["Rb", "2a", 0, 0, 0], ["K", "2d", 0, 0.5, 0.5], ["Re", "4i", 0.2191, 0, 0.6982], ["O", "4i", 0.1553, 0, 0.4398], ["O", "4i", 0.3885, 0, 0.7848], ["O", "8j", 0.1628, 0.2311, 0.7818]], "relaxed_in": "r²SCAN", "starting_structure": "a calculated one from the Alexandria database"}, "values": {"mean_charges_e": {"Rb": 0.93, "K": 0.9, "Re": 2.9, "O": -0.95}, "mean_basin_volumes_Å3": {"Rb": 27.9, "K": 19.2, "Re": 11.9, "O": 19.0}}, "ground_state": {"method": "r²SCAN", "program": "our DFT code", "energy_above_hull_meV_per_atom": 42, "magnetic_order": "none"}, "run_times": {"this_property": ["Our DFT code, r²SCAN single point with Bader charges (12 atoms, 180 k-points): 32 s on 4 vCPUs (Intel Xeon)."]}}